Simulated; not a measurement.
{"formula": "C18H26Mo4N6O14", "space_group": "P-1", "property": "Bader charges", "method": {"name": "r²SCAN+rVV10, with Bader's analysis of the density", "program": "our DFT code", "known_error": "In our tests on over 100 crystals, our DFT code's and VASP's mean charges of an element differed by 0.01 e in the median, and by about 0.3 e at most, in perchlorates, where our DFT code's match a calculation with all the electrons."}, "notes": ["Sites are numbered by element in the order of the structure's list, and are given only where an element's atoms differ by 0.05 e or more.", "A Bader charge is not an oxidation state: in a salt it's usually smaller, and in an alloy it also counts how the atoms share the space.", "Our own script averages the atoms' charges, and gives any maximum of the density on a bond between two like atoms of a non-metal or metalloid to those atoms.", "The remaining notes are on the crystal's structure and ground state.", "The gap in r²SCAN+rVV10 is typically 20 to 30% too narrow, by our tests."], "structure": {"cell": {"a": 7.285, "b": 7.391, "c": 11.602, "alpha": 85.22, "beta": 87.48, "gamma": 90.04}, "sites": [["N", "2i", 0.1645, 0.1865, 0.2947], ["N", "2i", 0.1854, 0.2835, 0.113], ["N", "2i", 0.283, 0.3996, 0.172], ["H", "2i", 0.0114, 0.1396, 0.6858], ["H", "2i", 0.0309, 0.0459, 0.1646], ["H", "2i", 0.0775, 0.6068, 0.5947], ["H", "2i", 0.1314, 0.6249, 0.4444], ["H", "2i", 0.1895, 0.2724, 0.5179], ["H", "2i", 0.2021, 0.8542, 0.7188], ["H", "2i", 0.3299, 0.0363, 0.6501], ["H", "2i", 0.3371, 0.4009, 0.3499], ["H", "2i", 0.3278, 0.881, 0.3522], ["H", "2i", 0.3182, 0.4347, 0.6804], ["H", "2i", 0.3841, 0.7468, 0.5515], ["H", "2i", 0.407, 0.0501, 0.4371], ["H", "2i", 0.51, 0.6791, 0.2979], ["Mo", "2i", 0.1293, 0.3588, 0.9194], ["Mo", "2i", 0.374, 0.6749, 0.0486], ["C", "2i", 0.0439, 0.0542, 0.6148], ["C", "2i", 0.0728, 0.1845, 0.5039], ["C", "2i", 0.1002, 0.7034, 0.5188], ["C", "2i", 0.1162, 0.1558, 0.187], ["C", "2i", 0.122, 0.0684, 0.4027], ["C", "2i", 0.2174, 0.9425, 0.6385], ["C", "2i", 0.2615, 0.8292, 0.5364], ["C", "2i", 0.2702, 0.3391, 0.2816], ["C", "2i", 0.2939, 0.9563, 0.4271], ["O", "2i", 0.1033, 0.4677, 0.7848], ["O", "2i", 0.1182, 0.6239, 0.0134], ["O", "2i", 0.1449, 0.1361, 0.8965], ["O", "2i", 0.3532, 0.7862, 0.1714], ["O", "2i", 0.384, 0.4372, 0.9354], ["O", "2i", 0.4227, 0.8363, 0.9403], ["O", "2i", 0.4299, 0.3944, 0.6419]], "relaxed_in": "r²SCAN+rVV10", "starting_structure": "a measured one from the Crystallography Open Database"}, "values": {"mean_charges_e": {"N": -1.0, "H": 0.14, "Mo": 2.75, "C": 0.28, "O": -0.98}, "charges_of_unlike_sites_e": {"N1": -1.32, "N2": -0.86, "N3": -0.82, "H1": 0.02, "H2": 0.21, "H3": 0.03, "H4": 0.0, "H5": 0.03, "H6": 0.02, "H7": 0.02, "H8": 0.2, "H9": 0.04, "H10": 0.6, "H11": 0.02, "H12": 0.01, "H13": 0.59, "C1": 0.02, "C2": 0.02, "C3": 0.0, "C4": 1.1, "C5": 0.32, "C6": 0.0, "C7": 0.04, "C8": 1.07, "C9": 0.0, "O1": -0.89, "O2": -1.16, "O3": -0.83, "O4": -0.87, "O5": -1.16, "O6": -0.77, "O7": -1.2}, "mean_basin_volumes_Å3": {"N": 11.0, "H": 5.3, "Mo": 9.5, "C": 7.4, "O": 17.1}}, "ground_state": {"method": "r²SCAN+rVV10", "program": "our DFT code", "energy_above_hull_meV_per_atom": 167, "magnetic_order": "none"}, "run_times": {"this_property": ["Our DFT code, r²SCAN+rVV10 single point with Bader charges (68 atoms, 64 k-points): 52 s on 16 vCPUs (AMD EPYC)."]}}